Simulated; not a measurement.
{"formula": "NbV3Ru6", "space_group": "P2_1/m", "property": "orbital make-up of the electronic states", "method": {"name": "r²SCAN, with Löwdin's projections of the states", "program": "our DFT code", "known_error": "In our tests on 61 crystals, our DFT code and VASP agreed within 0.05 eV on a centre and 1 point on a share nine times in ten, but another choice of orbitals often changes a share by 10 to 60% of itself, and typically moves a centre by 0.1 eV, or by 0.3 for an early metal's d and 0.7 for a metal's p."}, "notes": ["Our DFT code projects the states on free atoms' orbitals, made orthogonal by Löwdin's method, and our own script averages over energy, so counts and shares are approximate.", "A shell's centre is the mean energy of the middle 80% of its filled states, over all its element's atoms, and its marks are the means around their 10% and 90% points. Its count includes its share of the bonds, so a formally empty shell has one too.", "Energies are from the Fermi level, and states are counted down to −12 eV, or −17 for Nb 4d and V 3d. A shell may have gaps between its marks, so its centre is a mean and needn't be a level. Weight in a distant band can pull a mark far out, and the centre too.", "Densities of states are of both spins, and are converged to about 5%, except beside narrow peaks and in dips. Those at the Fermi level are averaged over about 0.1 eV, so beside a steep edge they take in its tail.", "The rest of the states lies in shells that aren't named, such as most elements' outer s, or in no orbital, as between the atoms. Most metals' empty p shells aren't projected on, so their neighbours' counts and shares take in part of that weight."], "structure": {"cell": {"a": 7.781, "b": 4.083, "c": 8.863, "beta": 97.74}, "sites": [["Nb", "2e", 0.0525, 0.25, 0.3858], ["V", "2e", 0.2432, 0.25, 0.0454], ["V", "2e", 0.4422, 0.25, 0.6048], ["V", "2e", 0.6502, 0.25, 0.1776], ["Ru", "2e", 0.19, 0.25, 0.7393], ["Ru", "2e", 0.3832, 0.25, 0.3174], ["Ru", "2e", 0.5446, 0.25, 0.8969], ["Ru", "2e", 0.73, 0.25, 0.4816], ["Ru", "2e", 0.8555, 0.25, 0.7769], ["Ru", "2e", 0.9244, 0.25, 0.0782]], "relaxed_in": "r²SCAN", "starting_structure": "a calculated one from the Alexandria database"}, "values": {"filled_shells": {"Nb 4d": {"electrons_per_atom": 4.1, "centre_eV": -2.89, "lower_mark_eV": -5.1, "upper_mark_eV": -0.9}, "V 3d": {"electrons_per_atom": 3.8, "centre_eV": -2.91, "lower_mark_eV": -5.0, "upper_mark_eV": -0.8}, "Ru 4d": {"electrons_per_atom": 7.3, "centre_eV": -3.21, "lower_mark_eV": -5.1, "upper_mark_eV": -1.1}}, "states_at_the_fermi_level_per_eV_per_atom": 0.55, "mean_states_per_eV_per_atom_in_ranges_from_the_fermi_level": {"−1.5 to 0 eV": 0.77, "−0.3 to 0 eV": 0.4, "0 to 0.3 eV": 0.76, "0 to 1.5 eV": 1.4}, "shares_at_the_fermi_level_percent": {"Ru 4d": 49, "V 3d": 37, "Nb 4d": 5, "the rest": 9}, "states_at_the_fermi_level_per_eV_per_atom_of_its_element": {"Nb 4d": 0.29, "V 3d": 0.68, "Ru 4d": 0.45}}, "ground_state": {"method": "r²SCAN", "program": "our DFT code", "energy_above_hull_meV_per_atom": 32, "magnetic_order": "none"}, "notes_on_the_results": {"notes": ["Within 1.5 eV of the Fermi level the density of states, per eV and atom and averaged over about 0.1 eV, is highest (1.81) at +1.30 eV. Within 1.5 eV of the Fermi level it is lowest (0.36) at −0.20 eV."]}, "run_times": {"this_property": ["Our DFT code, r²SCAN single point with density of states (20 atoms, 180 k-points, 1,152-point k-mesh for the density of states): 3.0 min on 16 vCPUs (Intel Xeon)."]}}